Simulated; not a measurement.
{"formula": "Ti2AlC", "space_group": "P6_3/mmc", "property": "sound speeds, the Debye temperature, and rough estimates of the thermal conductivity", "method": {"name": "Christoffel's equation for sound, starting from the crystal as relaxed in LAK", "program": "VASP 6.6.1", "run_in": "LAK", "by_quantity": ["Debye temperature, longitudinal speed of sound, transverse speed of sound: LAK, from the elastic constants"], "in_general": "The elastic constants, from strained cells in the ground state's own method, give the speeds and the Debye temperature. Cahill's model gives the conductivity of a glass, and Slack's formula a rough one for the crystal, with no scattering calculated and the anharmonicity guessed from Poisson's ratio. In our test on 51 measured crystals, with r²SCAN's elastic constants, Slack's was typically off by a factor of 2.6, either way. The ground state's own program gives the stresses. Our own scripts fit the elastic constants to them, and apply the published formulas."}, "structure": {"cell": {"a": 3.07, "c": 13.776}, "sites": [["Ti", "4f", "1/3", "2/3", 0.5839], ["Al", "2c", "1/3", "2/3", 0.25], ["C", "2a", 0, 0, 0]], "relaxed_in": "LAK", "starting_structure": "a calculated one from the Materials Project"}, "values": {"longitudinal_sound_speed_of_a_polycrystal_in_km/s": 8.92, "shear_sound_speed_of_a_polycrystal_in_km/s": 5.64, "Debye_mean_of_the_sound_speeds_in_km/s": 6.2, "highest_sound_speed_in_any_direction_in_km/s": 9.08, "lowest_sound_speed_in_any_direction_in_km/s": 5.55, "acoustic_impedance_of_a_polycrystal_in_MRayl": 35.5, "Debye_temperature_from_the_elastic_constants_in_K": 765, "least_lattice_thermal_conductivity_at_300_K_by_Cahill's_model_in_W/(m_K)": 1.4, "lattice_thermal_conductivity_at_300_K_by_Slack's_formula_in_W/(m_K)": null}, "notes_on_the_results": {"notes": ["Sound, from the elastic constants by VASP's LAK: in a polycrystal 8.92 km/s lengthwise and 5.64 in shear, from a bulk modulus of 148 GPa, a shear modulus of 126 GPa and a density of 3.98 g/cm³. Its acoustic impedance is 35.5 MRayl.", "The three waves' speeds in km/s are 9.08, 5.75 and 5.55 along a; 8.68, 5.55 and 5.55 along c. Over all directions they range from 5.55 to 9.08.", "Debye temperature: 765 K, from a mean speed of 6.20 km/s, which is over the single crystal's directions and weights the slowest waves most.", "Cahill's model gives 1.40 W/(m K) at 300 K for the conductivity that its lattice would have as a glass, which is roughly the least that it could have.", "In LAK it is a metal, whose electrons carry and scatter heat, so Slack's estimate is left out."]}, "run_times": {"this_calculation": ["The learned potential PET-OMat, finite-difference Hessian to precondition DFT's relaxation, 4 runs (8 atoms): 6 to 7 s each on 4 vCPUs (AMD EPYC), summing to 25 s.", "VASP, LAK relaxation in a fixed cell for the elastic constants, 2 runs (8 atoms, 2,420 k-points): 6.1 min (3 steps) and 10 min (4 steps) on 16 vCPUs.", "VASP, LAK relaxation in a fixed cell for the elastic constants, 2 runs (8 atoms, 2,420 k-points): 27 min (3 steps) and 29 min (4 steps) on 32 vCPUs (AMD EPYC).", "Together these used 34 vCPU-hours."]}}